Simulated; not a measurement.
{"formula": "Sr3La3MgTe8", "space_group": "R-3m", "property": "plasma frequency and Fermi velocity", "method": {"name": "r²SCAN+rVV10", "program": "The DFT code and BoltzTraP2 26.3.1", "known_error": "In our tests on 28 metals, its plasma frequencies missed the measured ones by 13% in the median and were mostly too high, most of all in the magnets Fe and FeSn, at 1.7 and 2.6 times the measured."}, "notes": ["BoltzTraP2 interpolated the bands from 116 irreducible k-points. The sums over the Fermi surface are at 300 K, without spin–orbit coupling. The plasma frequency is Drude's, unscreened. All electrons are taken to have one mean free path λ, which isn't calculated. Correlations that make electrons heavier are left out."], "values": {"plasma_frequency_eV": 2.02, "rms_fermi_velocity_1e5_m_per_s": 4.51, "resistivity_times_mean_free_path_1e-16_ohm_m2": 54.7, "lowest_plasma_frequency_eV": 2.01, "highest_plasma_frequency_eV": 2.02, "resistivity_times_mean_free_path_along_best_axis_1e-16_ohm_m2": 54.4, "resistivity_times_mean_free_path_along_worst_axis_1e-16_ohm_m2": 54.9}, "structure": {"cell": {"a": 9.134, "c": 22.885}, "sites": [["Sr", "9d", 0.5, 0, 0.5], ["La", "9e", 0.5, 0, 0], ["Mg", "3a", 0, 0, 0], ["Te", "6c", 0, 0, 0.2514], ["Te", "18h", 0.1598, 0.8402, 0.077]], "relaxed_in": "r²SCAN+rVV10", "starting_structure": "a calculated one from the Alexandria database"}, "ground_state": {"method": "r²SCAN+rVV10", "program": "dft", "energy_above_hull_meV_per_atom": 70, "magnetic_order": "none"}, "notes_on_the_results": {"notes": ["The plasma frequency is 2.02 eV in the ab plane and 2.01 along c, with a root mean square of 2.02. On their own k-mesh, these sums have 0.28 states per eV and atom at the Fermi level.", "The resistivity times λ is 54.9 × 10⁻¹⁶ Ω m² in the ab plane and 54.4 along c, with a harmonic mean of 54.7.", "The remaining notes are on the crystal's structure and ground state.", "The ground state's Fermi level lies about 0.4 eV above a gap of about 1.3 eV, with 1 electron between them for every 15 atoms."]}, "run_times": {"this_property": ["r²SCAN+rVV10 single point with band energies, 5 runs (15 atoms, 108 k-points): from 20 s (bands at 19 k-points) to 2.3 min (bands at 320 k-points) on 16 vCPUs (Intel Xeon), summing to 6.6 min.", "BoltzTraP2, band interpolation and Boltzmann transport, 3 runs (15 atoms, 3 bands): from 2 s (19 irreducible k-points) to 2 s (116 irreducible k-points) on 4 vCPUs (AMD EPYC), summing to 6 s.", "Together these used 1.8 vCPU-hours."]}}